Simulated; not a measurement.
{"formula": "Er5Sb3", "space_group": "P6_3/mcm", "property": "Mössbauer parameters", "of": {"nucleus": "121Sb"}, "method": {"name": "r²SCAN+rVV10", "program": "our DFT code", "known_error": "In our tests its isomer shifts missed 16 measured ones by 0.5 mm/s on average, and its quadrupole couplings missed 83 measured ones of various elements, three of them Sb's, by 10% in the median."}, "notes": ["The parameters are for atoms at rest. Velocities are for the γ ray of 37.13 keV. The coupling is eQVzz, for the ground level's tabulated quadrupole moment Q of −543 mb (Stone, IAEA, INDC(NDS)-0833, 2021).", "The hyperfine field rests on the calculated magnetic order, leaves out its orbital and dipolar parts, and isn't given as a value. At Sb in Pd₂MnSb it was 15% too large (Phys. Rev. C 13, OSTI 7362589).", "The isomer shift is against InSb, from the density at the nucleus by a straight line that is fitted to the measured shifts of 16 sites. In our tests that line put InSb itself at +0.47 mm/s, and not at zero. How well it ranks similar crystals hasn't been tested. Any hyperfine field from the 4f moments of Er is left out.", "Spin–orbit coupling is left out, which can move the gradients at and beside Sb. In our tests it moved some heavy elements' by next to nothing, and Bi's in Bi₂Se₃ by over half.", "The gradients are those of the magnetic state, whose order, uneven filling of the orbitals or slight distortion can give a site a gradient or an asymmetry that the structure's symmetry forbids.", "The remaining notes are on the crystal's structure and ground state.", "Er is calculated as trivalent, with its 4f electrons held in the core, so their moment and levels are left out. Its PAW file is pslibrary's, regenerated with an added f projector that was set by agreement with VASP.", "The ground state's values with spin–orbit coupling are our DFT code's without it, plus the changes that VASP finds in r²SCAN, since our DFT code can't add it with our PAW files that hold 4f electrons in the core."], "caution": "The crystal's structure or ground state is in some doubt; see the notes after the results.", "structure": {"cell": {"a": 8.823, "c": 6.177}, "sites": [["Er", "4d", "1/3", "2/3", 0], ["Er", "6g", 0.2471, 0, 0.25], ["Sb", "6g", 0.6118, 0, 0.25]], "relaxed_in": "r²SCAN+rVV10", "starting_structure": "a calculated one from the Materials Project"}, "values": {"sites": {"Sb": {"isomer_shift_mm_per_s": 1.75, "quadrupole_coupling_mm_per_s": -2.86, "Vzz_1e21_V_per_m2": 6.52, "asymmetry": 0.17, "Vzz_axis": "along c", "contact_hyperfine_field_T": null}}}, "ground_state": {"method": "r²SCAN+rVV10", "program": "our DFT code", "energy_above_hull_meV_per_atom": 0, "magnetic_order_without_4f_moments": "ferromagnetic", "kind_of_order_is_decided_in_this_method": false}, "notes_on_the_results": {"notes": ["At Sb the calculation gives a contact hyperfine field of −2.1 T, counted as positive along the crystal's net spin moment.", "By Löwdin's projections, Sb's valence shell holds 1.45 s and 3.77 p electrons, of which the p orbital along the axis of Vzz holds 1.24 electrons, and the two across it 1.27 each on average. These counts move charge from anions to cations, so they compare only between sites with like neighbours, and to about 0.03 electron. In our tests an imbalance of under 0.2 electron followed the gradient poorly. In a few test crystals an s electron was worth about −19 mm/s of shift, and a p electron +1.", "The remaining notes are on the crystal's structure and ground state.", "The magnetic order is undecided, since a rougher run with opposed spins, which are slight within the atomic spheres, ended near or below parallel spins and wasn't followed up. DFT often gives a metal weak moments, outside its 4f shells, that the real one lacks, so this one's may not be real."]}, "run_times": {"this_property": ["Our DFT code, r²SCAN+rVV10 single point with electric field gradients, 2 runs (16 atoms, spin-polarised): 61 s (288 k-points) and 86 s (704 k-points) on 16 vCPUs (AMD EPYC).", "Our DFT code, r²SCAN+rVV10 single point (16 atoms, 288 k-points, spin-polarised): 74 s on 16 vCPUs (AMD EPYC).", "Together these used 59 vCPU-minutes."]}}